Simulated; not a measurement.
{"step": "SiHCl3* → SiHCl2* + Cl*", "covered_by": "(Cp)*, 6 in the cell, or 4.0 a nm²", "abbreviations": {"Cp": "cyclopentadienyl, C5H5"}, "face": "CoSi₂(111)", "about": "Part of a network of reactions for the thermal atomic layer deposition of CoSi2 on itself. The slab was cut from the crystal at rev-vdW-DF2's lattice (a = 5.349 Å), and is 10.7 Å thick, with its lowest 50% of atoms held and Si outermost. In rev-vdW-DF2 it had the lowest surface energy of 18 endings of 9 low-index faces that aren't polar, each in its smallest cell, at chemical potentials midway between those of the film's equilibria with its two neighbouring solids. In rev-vdW-DF2's tests of this slab with Cl, CO and an adatom, a finer k-mesh than the energies' moved an energy of adsorption by up to 0.02 eV (1.6%), a wider cell (where the site was the same) by 0.01 eV (1.2%), and more held layers by 0.09 eV (7.5%), where the percentages are of those energies' mean size.", "method": "Plane-wave PAW DFT in our DFT code. rev-vdW-DF2 made the structures and vibrations, from starts that learned potentials proposed, and r²SCAN+rVV10, optB88-vdW and RPBE are single points on those structures. optB88-vdW is close kin to rev-vdW-DF2, so their agreement shows little. RPBE has no dispersion, so it binds large fragments too weakly, to the slab and to each other. A star marks what is adsorbed. Energies are electronic, with no zero-point energy unless they say so. PET-MAD ran with D3 dispersion. The slab is Co48Si96, with its lowest 72 atoms held, in a cell of 1.49 nm² by 32.5 Å, with a dipole correction. Its k-mesh is 2×2 shifted for structures and 3×3 shifted for energies, which are extrapolated from a Gaussian smearing of 0.2 eV. Each energy had a search for lower electronic states. rev-vdW-DF2's also tested for a magnet, and the other methods have spin only where it found one. In a bond or a structure the slab's atoms are marked (s) and the layer's (l), and z is from the slab's highest atom under the layer alone. Atoms count as bonded within 1.22 times the sum of their covalent radii plus 0.1 Å, and hollows of different stacking aren't told apart. Wavenumbers are with the slab held still, so by the reduced mass the stretch of a bond to one of its atoms is too low, by up to about half where that atom is much the lighter. The layer is held still too, so the stretch of a heavy atom's bond to one of its light atoms can be several times too low. The layer's copies are spectators, and whatever the equation names is added to them. Every structure has that same count, which stay whole on the slab but are arranged anew, and its energy is taken against the layer alone, as its own search arranged it, which needn't be the lowest way. What is added can squeeze the spectators into the rest of a small cell, which can cost more than on a wide face at this coverage. Only a metal atom that is added, bare or in a complex, may bond to spectators, and not if one of its ligands is their like. Any other bond to one counts as another species, and so as another step. Whether such a layer would form, or last at a process's temperature, isn't tested here. Each reactant and product is at its lowest found, in a cell of its own with the whole layer. But SiHCl3* was sought by landing the free molecule, so a lower form may lie behind a barrier. A path may pass through such a form, and the values still count from the given one.", "the_layer_alone_in_rev-vdW-DF2": {"copies_by_their_bonds": {"C to 1 Si": 3, "C to 1 Co; C to 1 Si (×2)": 1, "C to 1 Co; C to 1 Co and 1 Si; C to 1 Si": 1, "C to 1 Co and 1 Si (×4); C to 1 Si": 1}}, "search": "The learned potential PET-MAD began 36 scans and 80 guesses with the bonds half made, tried tops in 128 further arrangements of the spectators, and refined the lowest. DFT tried 4 of its lowest paths, and a lower one may exist. Moves between sites, of the spectators too, are taken to be faster than the step.", "known_errors": ["Against 15 barriers of small molecules on Ru, Rh, Ir and NiAl, derived from measurements (three are those of functionals that match molecular beams, one of them RPBE), the mean absolute error was 0.41 eV (46% of the mean size) in rev-vdW-DF2, 0.50 (55%) in r²SCAN+rVV10, 0.35 (39%) in optB88-vdW and 0.16 (18%) in RPBE. On average rev-vdW-DF2 put the 7 from the gas 0.56 eV (77%) too low, the 5 splittings on the surface 0.29 eV (31%) too low and the 3 recombinations 0.28 eV (22%) too high. In rev-vdW-DF2, 29 differences between them of over 0.2 eV (0.87 on average) were 58% off, and 86% had the right sign. So rev-vdW-DF2 missed our pass mark (0.2 eV and 25%, with differences under 50% off and 85% right in sign). RPBE met it. Trends between faces are barely tested. No measured case had a halogen, a precursor or a large ligand, or was on Mo or a silicide.", "That check is of clean faces. Among spectators only two values were checked, water's binding among O on Ru and CO's barrier to burning among O on Rh (with 0.44 of a layer, against the measured 0.5), and the mean absolute error was 0.18 eV (20% of the mean size) in rev-vdW-DF2, 0.33 (37%) in r²SCAN+rVV10, 0.18 (21%) in optB88-vdW and 0.27 (30%) in RPBE. These are too few for a pass.", "A lower arrangement may exist. A fragment that is no step's reactant has seldom had such a start.", "Of 161 random states and tops on covered faces, a search twice as long from another seed found one lower by over 0.1 eV for 29 (18%), by 1.12 eV at most, and only a higher one for 25. It found one for 1 of the 2 that had none.", "In 14 random cases with no spin in the narrower cells, VASP's r²SCAN+rVV10 gave the saddles' heights over their two ends within 0.008 eV of this program's on average (1.0% of their mean size), and 0.04 eV at worst."], "outcome": "The top is a saddle that was converged on DFT's forces, with a negative curvature along its mode. DFT relaxations from its two sides gave the structures before and after it. Those could stop at 0.05 eV/Å, so either may be a shelf and no true minimum.", "top_above_the_reactants_eV": {"covered": {"rev-vdW-DF2": 1.84, "r²SCAN+rVV10": 1.92, "optB88-vdW": 1.86, "RPBE": 2.31, "range": "0.47 eV, 24% of their mean size (0.08 eV without RPBE)"}, "clean": {"rev-vdW-DF2": 1.02, "r²SCAN+rVV10": 1.0, "optB88-vdW": 1.11, "RPBE": 1.32}}, "top_above_the_free_molecule_eV": {"covered": {"rev-vdW-DF2": 1.4, "r²SCAN+rVV10": 1.46, "optB88-vdW": 1.26, "RPBE": 2.58, "range": "1.32 eV, 79% of their mean size (0.20 eV without RPBE)", "signs": "agree"}, "clean": {"rev-vdW-DF2": 0.63, "r²SCAN+rVV10": 0.59, "optB88-vdW": 0.61, "RPBE": 1.54}}, "top_above_the_products_eV": {"covered": {"rev-vdW-DF2": 1.74, "r²SCAN+rVV10": 1.71, "optB88-vdW": 2.0, "RPBE": 0.95, "range": "1.05 eV, 66% of their mean size (0.29 eV without RPBE)"}, "clean": {"rev-vdW-DF2": 1.79, "r²SCAN+rVV10": 1.96, "optB88-vdW": 1.72, "RPBE": 1.68}}, "reaction_energy_eV": {"covered": {"rev-vdW-DF2": 0.1, "r²SCAN+rVV10": 0.21, "optB88-vdW": -0.14, "RPBE": 1.36, "range": "1.50 eV, 331% of their mean size (0.35 eV without RPBE)", "signs": "differ"}, "clean": {"rev-vdW-DF2": -0.77, "r²SCAN+rVV10": -0.96, "optB88-vdW": -0.62, "RPBE": -0.36}}, "rates": {"about": "By transition-state theory, at kT/h over the highest in free energy of the top and the two sides, with no tunnelling, diffusion or count of equivalent paths. Where two fragments meet, a constant is per site, and is to be multiplied by both coverages. The adsorbate's atoms vibrate harmonically on a rigid slab, with imaginary modes and those under 50 cm⁻¹ raised to that, which understates the entropy of what is loosely bound. They leave out the layer's own vibrations and the entropy of its arrangements.", "°C": [200, 300, 400], "forward": {"rev-vdW-DF2_zero_point_change_to_the_top_eV": -0.07, "rev-vdW-DF2_prefactor_over_the_top_at_300_°C_per_s": "4.3e+12", "log10_rate_constant_per_s": {"rev-vdW-DF2": [-6.2, -2.9, -0.5], "r²SCAN+rVV10": [-7.1, -3.6, -1.2], "optB88-vdW": [-6.5, -3.1, -0.7], "RPBE": [-11.3, -7.1, -4.1], "range": [5.1, 4.2, 3.6], "range_without_RPBE": [0.9, 0.7, 0.7]}}, "backward": {"rev-vdW-DF2_zero_point_change_to_the_top_eV": -0.05, "rev-vdW-DF2_prefactor_over_the_top_at_300_°C_per_s": "1.4e+14", "log10_rate_constant_per_s": {"rev-vdW-DF2": [-3.8, -0.6, 1.6], "r²SCAN+rVV10": [-3.6, -0.4, 1.8], "optB88-vdW": [-6.6, -2.9, -0.3], "RPBE": [4.6, 6.3, 7.5], "range": [11.2, 9.2, 7.8], "range_without_RPBE": [3.0, 2.5, 2.1]}}, "from_the_gas": {"about": "Of an ideal gas that is trapped at every collision, and then either leaves or takes this step, on 15 sites a nm². It assumes a free way to where the path begins, which may be a ready hole in the layer, so the real chance may be orders of magnitude lower.", "collisions_per_site_and_s_at_10_Pa": [6900.0, 6300.0, 5800.0], "log10_chance_per_collision_if_the_way_in_is_free": {"rev-vdW-DF2": [-18.2, -15.4, -13.5], "r²SCAN+rVV10": [-18.8, -15.9, -13.9], "optB88-vdW": [-16.7, -14.2, -12.5], "RPBE": [-30.7, -25.8, -22.3], "range": [14.0, 11.6, 9.8], "range_without_RPBE": [2.1, 1.7, 1.4]}}}, "in_rev-vdW-DF2": {"apart": {"SiHCl3*": "it lies clear of the slab", "Cl*": "Cl to 1 Si", "SiHCl2*": "Si to 1 Co and 1 Si"}, "along_the_path": {"before": {"eV_against_the_top_on_the_structures_mesh": -1.75, "parting_Si2–Cl5_Å": 2.05, "bonded": "it lies clear of the slab"}, "top": {"eV_against_the_top_on_the_structures_mesh": 0.0, "parting_Si2–Cl5_Å": 3.28, "bonded": "Cl to 1 Co and 1 Si"}, "after": {"eV_against_the_top_on_the_structures_mesh": -0.19, "parting_Si2–Cl5_Å": 4.21, "bonded": "Cl to 1 Co and 1 Si"}}, "at_the_top": {"bonds_to_the_slab_Å": {"Cl5–Si(s)": [2.22], "Cl5–Co(s)": [2.49]}, "own_bonds_Å": {"Cl1–Si2": 2.12, "Si2–H3": 1.52, "Si2–Cl4": 2.12}, "bader_charge_e": -0.9, "bader_charges_e": {"Cl1": -0.73, "Si2": 1.8, "H3": -0.6, "Cl4": -0.73, "Cl5": -0.64}, "work_function_eV": {"the_layer_alone": 4.06, "with_it": 4.84}, "moment_of_the_cell_μB": 0.59, "wavenumbers_cm-1": "21i 28 42 52 59 69 95 156 164 240 415 471 630 721 1975", "to_the_nearest_spectators_Å": ["Cl5–H(l) 2.45", "Cl5–H(l) 2.82", "Cl1–H(l) 2.89"], "structure_Å": "Cl1 0.00 0.00 5.59; Si2 1.49 -1.02 4.47; H3 1.42 -2.41 5.08; Cl4 3.34 -0.31 5.22; Cl5 2.63 -1.43 1.43; Co(s) 2.54 -2.52 -0.81; Si(s) 3.60 -0.51 -0.35; H(l) 4.85 -0.46 1.81; H(l) -0.16 -1.27 1.84; H(l) -1.07 0.13 2.90"}}, "notes": ["Some of the clean face's values are from a cell of another width.", "The top's structure and vibrations were found without spin. Its single point has spin, which lowers it by 0.03 eV in rev-vdW-DF2.", "In RPBE the reactant lies above the free molecule at this structure, so barriers and rates from that state mean little there."], "doubts": ["Some of these results are doubtful; see the notes after them."], "notes_on_the_results": {"doubts": ["Cl*, with the layer, moves an atom of the slab by about 0.79 Å, so it doesn't simply lie on the face as that was cut.", "Past the top one product has yet to bond to the surface. DFT didn't follow the rest of the way, so the barrier may be too low."]}, "run_times": ["a search for a fragment's layers with the learned potential PET-MAD (244 atoms): 6,794 s on 16 vCPUs (AMD EPYC).", "anneals by molecular dynamics, and relaxations with a learned potential, and not DFT (204 atoms): 115 s on one shared H100.", "relaxations with a learned potential, and not DFT (204 atoms): 3 s on one shared H100.", "rev-vdW-DF2 relaxation of a slab in our DFT code, 4 runs (204 atoms): 220 to 486 s each on 16 vCPUs (AMD EPYC).", "rev-vdW-DF2 single point on a slab in our DFT code, with a search for lower electronic states, 3 runs (204 to 209 atoms): 369 to 1,544 s each on 32 vCPUs (AMD EPYC, Intel Xeon).", "a search for a fragment's poses with the learned potential PET-MAD (149 atoms): 707 s on 16 vCPUs (AMD EPYC).", "a search for a step's saddles with the learned potential PET-MAD, 2 runs (149 to 209 atoms): 1,639 to 11,457 s each on 16 vCPUs (AMD EPYC, Intel Xeon).", "a search for a fragment's poses among spectators with the learned potential PET-MAD (209 atoms): 979 s on 16 vCPUs (AMD EPYC).", "rev-vdW-DF2 search for a saddle and its ends in our DFT code, with the learned potential PET-MAD choosing the steps (209 atoms): 9,813 s on 16 vCPUs (AMD EPYC).", "r²SCAN+rVV10 single point on a slab in our DFT code, with a search for lower electronic states, 2 runs (204 to 209 atoms): 282 to 2,001 s each on 32 vCPUs (AMD EPYC, Intel Xeon).", "optB88-vdW single point on a slab in our DFT code, with a search for lower electronic states, 2 runs (204 to 209 atoms): 84 to 631 s each on 32 vCPUs (AMD EPYC).", "RPBE single point on a slab in our DFT code, with a search for lower electronic states, 2 runs (204 to 209 atoms): 75 to 740 s each on 32 vCPUs (AMD EPYC, Intel Xeon).", "rev-vdW-DF2 single point on a slab in our DFT code, with a search for lower electronic states (204 atoms): 80 s on 16 vCPUs (AMD EPYC).", "rev-vdW-DF2 force constants of an adsorbate by finite differences in our DFT code (209 atoms): 1,099 s on 16 vCPUs (AMD EPYC)."]}